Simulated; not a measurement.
{"formula": "ZrW2B4", "space_group": "Immm", "property": "orbital make-up of the electronic states", "method": {"name": "r²SCAN, with Löwdin's projections of the states", "program": "our DFT code", "known_error": "In our tests on 61 crystals, our DFT code and VASP agreed within 0.05 eV on a centre and 1 point on a share nine times in ten, but another choice of orbitals often changes a share by 10 to 60% of itself, and typically moves a centre by 0.1 eV, or by 0.3 for an early metal's d and 0.7 for a metal's p."}, "notes": ["Our DFT code projects the states on free atoms' orbitals, made orthogonal by Löwdin's method, and our own script averages over energy, so counts and shares are approximate.", "A shell's centre is the mean energy of the middle 80% of its filled states, over all its element's atoms, and its marks are the means around their 10% and 90% points. Its count includes its share of the bonds, so a formally empty shell has one too.", "Energies are from the Fermi level, and states are counted down to −17 eV. A shell may have gaps between its marks, so its centre is a mean and needn't be a level. Weight in a distant band can pull a mark far out, and the centre too.", "Densities of states are of both spins, and are converged to about 5%, except beside narrow peaks and in dips. Those at the Fermi level are averaged over about 0.1 eV, so beside a steep edge they take in its tail.", "The rest of the states lies in shells that aren't named, such as most elements' outer s, or in no orbital, as between the atoms. Most metals' empty p shells aren't projected on, so their neighbours' counts and shares take in part of that weight.", "These states are calculated without spin–orbit coupling, which would split W 5d."], "values": {"filled_shells": {"Zr 4d": {"electrons_per_atom": 3.1, "centre_eV": -4.43, "lower_mark_eV": -10.1, "upper_mark_eV": -1.0}, "W 5d": {"electrons_per_atom": 4.9, "centre_eV": -4.15, "lower_mark_eV": -8.2, "upper_mark_eV": -1.0}, "B 2p": {"electrons_per_atom": 2.5, "centre_eV": -5.6, "lower_mark_eV": -10.0, "upper_mark_eV": -2.8}}, "states_at_the_fermi_level_per_eV_per_atom": 0.28, "mean_states_per_eV_per_atom_in_ranges_from_the_fermi_level": {"−1.5 to 0 eV": 0.21, "−0.3 to 0 eV": 0.26, "0 to 0.3 eV": 0.31, "0 to 1.5 eV": 0.42}, "shares_at_the_fermi_level_percent": {"W 5d": 58, "Zr 4d": 20, "B 2p": 18, "the rest": 4}, "states_at_the_fermi_level_per_eV_per_atom_of_its_element": {"Zr 4d": 0.39, "W 5d": 0.57, "B 2p": 0.088}}, "structure": {"cell": {"a": 3.131, "b": 3.297, "c": 13.889}, "sites": [["Zr", "2a", 0, 0, 0], ["W", "4j", 0.5, 0, 0.1883], ["B", "4i", 0, 0, 0.431], ["B", "4j", 0.5, 0, 0.3623]], "relaxed_in": "r²SCAN", "starting_structure": "a calculated one from the Alexandria database"}, "ground_state": {"method": "r²SCAN", "program": "our DFT code", "energy_above_hull_meV_per_atom": 55, "magnetic_order": "none"}, "notes_on_the_results": {"notes": ["Within 1.5 eV of the Fermi level the density of states, per eV and atom and averaged over about 0.1 eV, is highest (0.60) at +1.40 eV. Within 1.5 eV of the Fermi level it is lowest (0.12) at −1.25 eV."]}, "run_times": {"this_property": ["Our DFT code, r²SCAN single point with density of states (7 atoms, 12×12×12 k-mesh, 21×21×21 k-mesh for the density of states): 20 s on 16 vCPUs (AMD EPYC)."]}}